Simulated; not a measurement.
{"formula": "Ga2TaSbO8", "space_group": "Cmmm", "property": "refractive index and optical absorption", "method": {"name": "r²SCAN by independent particles, moved to HSE06's gap, without excitons, local fields, phonons or spin–orbit coupling", "program": "dft", "known_error": "In our tests on 54 crystals with direct gaps over 1.2 eV, it missed the refractive index measured below the gap by 3% on average, while Abbe numbers were about a quarter too high, and absorption near the edge was often only half the measured."}, "notes": ["If p, d or f levels of Sb form a band edge, spin–orbit coupling mixes them, which can brighten a weak or forbidden transition, though not one that parity forbids, and can shrink the spread between polarisations.", "The onsets share the error of HSE06's gap. In our tests on 25 oxides of early transition metals to which it gave 2 to 4 eV, HSE06 missed the measured gap, mostly an edge of absorption, by 0.4 eV on average, and was usually too wide.", "The remaining notes are on the crystal's structure and ground state.", "The gap in r²SCAN is typically 20 to 30% too narrow, by our tests."], "structure": {"cell": {"a": 6.42, "b": 6.611, "c": 6.118}, "sites": [["Ga", "4k", 0, 0, 0.2489], ["Ta", "2b", 0.5, 0, 0], ["Sb", "2c", 0.5, 0, 0.5], ["O", "4g", 0.1947, 0, 0], ["O", "4h", 0.195, 0, 0.5], ["O", "8n", 0, 0.3047, 0.2494]], "relaxed_in": "r²SCAN", "starting_structure": "a calculated one from the Alexandria database"}, "values": {"refractive_index_at_long_wavelengths": 2.02, "electronic_permittivity": 4.09, "refractive_index_at_589_nm": 2.06, "refractive_index_at_589_nm_by_polarisation": {"along a": 2.1, "along b": 1.97, "along c": 2.13}, "birefringence_at_long_wavelengths": 0.15, "birefringence_at_589_nm": 0.16, "abbe_number": 35, "onset_of_direct_absorption_at_1_per_μm_eV": 4.25, "onset_above_band_gap_eV": 0.76, "onset_of_direct_absorption_at_10_per_μm_eV": 5.47, "direct_absorption_at_589_nm_per_μm": 0, "efficiency_of_an_ideal_solar_cell_0.5_μm_thick_by_direct_absorption_percent": 0.0}, "ground_state": {"method": "r²SCAN", "program": "dft", "energy_above_hull_meV_per_atom": 43, "magnetic_order": "none"}, "notes_on_the_results": {"notes": ["Every transition is moved up by 1.13 eV, which makes the least direct gap 3.56 eV, as in HSE06. The band gap in HSE06 is 3.50 eV, and without phonons nothing is absorbed between the two.", "The transition across r²SCAN's least direct gap, at Γ, is forbidden or nearly so: its Kane energy 2|p|²/m is under 0.01 eV. The first transition at that point whose mean Kane energy is 1 eV or more lies 1.52 eV higher.", "Direct absorption that is under 1 per μm, but can still matter in a thick piece, begins at the least direct gap of 3.56 eV.", "Some polarisation reaches 1 per μm at 4.19 eV, and at 4.67 eV all of them do, a spread of 0.48 eV. By axis, it is first reached at 4.19 eV along a, 4.21 eV along b and 4.67 eV along c.", "Up to 11 eV, the mean ε₂, smoothed, has a peak of 6.8 at 6.7 eV."]}, "run_times": {"this_property": ["HSE06 single point (12 atoms, 64 k-points): 12 s on 16 vCPUs (AMD EPYC).", "r²SCAN single point with independent-particle optics, 2 runs (12 atoms, 144 k-points): 13 s (1 k-point for the optics, 22 empty bands) and 4.0 min (37 empty bands) on 4 vCPUs (AMD EPYC).", "Together these used 20 vCPU-minutes."]}}